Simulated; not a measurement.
{"material": "amorphous SiO₂/largely crystalline HfO₂ with an oxide layer of 50% P and 50% W", "family": "dipole layers between amorphous silica and largely crystalline hafnia", "design": {"dopant": "W", "codopant": "P", "share": 50}, "added_cations_1e14_per_cm2": {"P": 3.63, "W": 3.63}, "method": "Learned potentials made this structure. NEP89 quenched the two films, and PET-MAD relaxed them, and then, with every mass set to 25 u, melted the middle of the stack at 5000 K, held it at 3200 K for 4.5 ps, cooled it to 1400 K in 9 ps and then to 100 K, and relaxed it. r²SCAN at 500 eV (PAW, Γ point, dipole correction) then relaxed it for up to 12 steps, towards 0.12 eV/Å. Atoms tagged 0 stayed where the potentials put them, and those tagged 2 moved as one body. The undoped stacks' and crystalline oxides' values were calculated beforehand in the DFT code, with the same PAW files. A threshold shift is the vacuum step of a blank, which is the same stack with a layer of HfO₂, less this stack's. In trials with P alone, no chain of bonds joined the silica to the hafnia in 3 of 16 cells. The shift of such a cell is that of two separate faces with the oxide between them, and not of a bonded gate stack.", "check_against_measurements": "This method missed its check: for six elements, differences between mean shifts were 0.32 V off, where 0.25 was allowed and predicting no change gives 0.44. That supports a large change's direction, and not its size. The other quantities are unchecked. No measured shift was compared for P. No measured shift was compared for W.", "limits": "There is no silicon channel, gate metal or fixed charge, and the layer was put at the interface by hand. The potentials have no explicit long-range electrostatics. PET-MAD's energies favour large dipoles more than r²SCAN's do, so it probably exaggerates differences between layers. The slab's free faces can set its gap. The melt's height is fixed by an assumed volume for each oxide, which the added thickness mostly repeats.", "note": "This is one small glass. Its step scatters from glass to glass by 0.6 to 1.2 V, depending on the layer, so only the mean of many is a prediction. A state's shares are as the DFT code divides it among the atoms, and another division would give other shares.", "zero_of_the_shifts": "The blank only adds HfO₂ to HfO₂, which should shift nothing, yet its vacuum step lies 0.26 ± 0.05 V from that of the stack with no layer, for an unknown cause. So the zero of these shifts is unsure by about that much, and those from the blank were mostly more negative than the measured ones.", "threshold_shift_of_all_cells_V": {"mean": -0.335, "standard_error": 0.097, "cells": 124, "mean_from_the_stack_with_no_layer": -0.058}, "r2SCAN": {"vacuum_step_hafnia_less_silica_eV": -1.427, "slab_gap_eV": 2.923, "highest_filled_state_shares": {"O": 0.95, "Si": 0.0, "Hf": 0.05, "W": 0.0, "P": 0.0}, "lowest_empty_state_shares": {"O": 0.39, "Si": 0.0, "Hf": 0.02, "W": 0.57, "P": 0.01}, "threshold_shift_V": 0.198, "largest_force_left_eV_per_angstrom": 0.2, "dopants": {"P": {"effective_coordination_number": 3.93, "oxygen_bond_angstrom": 1.531, "share_of_its_oxygens_on_Si": 0.0, "share_of_its_oxygens_on_Hf": 0.67}, "W": {"effective_coordination_number": 4.69, "oxygen_bond_angstrom": 1.86, "share_of_its_oxygens_on_Si": 0.0, "share_of_its_oxygens_on_Hf": 0.62}}, "Si_O_Si_bridges": 48, "oxygens_on_one_Si": 0, "O_O_bonds": 0}, "structure_from_the_learned_potentials": {"cell_angstrom": [10.5, 10.5, 31.0], "elements": "O Si O O Si Si O O O O O Si O Si O Si O O Si O O O O Si Si O Si O Si O Si O O O Si Si O O Si O O O Si O Si O Si Si Si O O O Si Si O O O Si O O O O O O O Si O O O O O O O O O Hf Hf O O O O O O O O Hf O O O O O O O Hf O O O O O O Hf Hf O O O O Hf O Hf Hf O O O Hf Hf O O O O Hf O O O Hf O Hf O O O Hf Hf Hf O Hf O Hf O Hf Hf Hf Hf O O Hf O O W O O P O O O O O W O O O O O P P O O O O W O O P O O W", "tags": "100000110010011000101101101111001010101110010001001100001110001000001010212211122222122112221212211112211111122111121221112122222222221111221111111111111111111111111111111111", "positions_angstrom": [[8.427, 9.436, 9.826], [5.124, 1.172, 6.428], [5.323, 3.706, 8.766], [8.865, 1.651, 6.131], [7.66, 2.62, 6.65], [10.136, 1.412, 7.101], [7.765, 1.349, 12.557], [3.737, 0.427, 10.581], [8.237, 4.099, 6.397], [4.528, 6.225, 8.772], [0.321, 8.472, 12.479], [8.641, 9.618, 8.258], [7.549, 8.554, 5.406], [3.545, 0.928, 12.113], [3.093, 2.479, 12.125], [0.167, 6.698, 8.792], [8.772, 8.165, 7.556], [3.753, 8.69, 9.233], [2.837, 9.986, 9.62], [9.89, 0.076, 7.979], [9.916, 4.289, 10.375], [5.041, 0.96, 12.765], [0.75, 8.021, 7.996], [9.822, 7.368, 11.793], [1.005, 9.907, 12.051], [2.434, 0.303, 8.292], [7.334, 8.676, 10.76], [8.257, 7.813, 11.771], [2.334, 3.478, 11.111], [3.305, 4.322, 10.154], [5.025, 7.752, 8.816], [9.002, 6.321, 5.587], [6.194, 1.781, 10.491], [10.246, 2.674, 8.13], [9.281, 1.68, 12.083], [6.013, 2.256, 8.963], [10.359, 0.512, 12.415], [3.163, 4.462, 7.368], [10.304, 2.838, 9.726], [1.443, 4.47, 12.033], [6.504, 9.797, 11.54], [3.552, 1.296, 6.048], [1.809, 5.321, 7.066], [2.389, 10.463, 12.789], [9.44, 5.14, 6.616], [1.423, 5.681, 8.619], [2.34, 0.419, 6.682], [10.32, 4.478, 11.967], [8.935, 7.883, 5.947], [7.305, 10.165, 7.533], [1.476, 9.697, 10.491], [9.724, 3.138, 12.704], [4.047, 4.688, 8.76], [1.264, 8.144, 6.447], [5.156, 1.198, 8.066], [0.493, 4.634, 6.346], [6.259, 7.841, 9.882], [6.387, 0.873, 11.836], [9.311, 1.787, 10.455], [9.471, 5.82, 8.093], [0.996, 1.225, 6.276], [10.416, 8.448, 5.543], [9.838, 5.913, 12.529], [2.024, 6.709, 6.2], [6.22, 2.295, 5.938], [6.49, 9.203, 6.485], [7.465, 2.416, 8.254], [5.609, 8.139, 7.34], [10.328, 7.147, 10.273], [2.268, 9.375, 6.159], [1.341, 2.559, 10.195], [5.518, 10.246, 5.75], [4.402, 5.044, 25.544], [10.254, 9.683, 20.229], [6.886, 10.293, 23.776], [8.361, 3.294, 25.163], [9.263, 6.728, 21.514], [2.558, 6.958, 20.056], [6.507, 1.808, 17.948], [1.636, 3.29, 23.777], [4.404, 8.542, 25.54], [6.883, 3.294, 23.78], [9.609, 3.302, 23.576], [4.404, 1.543, 25.541], [0.964, 0.618, 16.282], [5.771, 5.044, 24.071], [4.362, 10.295, 23.584], [8.116, 1.469, 21.777], [8.267, 2.673, 19.645], [1.636, 6.79, 23.78], [1.962, 1.538, 25.591], [9.656, 1.546, 25.529], [9.591, 9.904, 17.474], [0.523, 5.041, 24.062], [0.196, 1.258, 18.574], [7.216, 8.545, 25.592], [1.961, 5.038, 25.592], [8.547, 8.732, 22.074], [5.469, 8.568, 21.777], [5.453, 1.513, 21.918], [1.639, 1.789, 19.985], [0.526, 8.539, 24.06], [4.358, 6.796, 23.585], [5.462, 5.156, 21.935], [7.013, 3.194, 16.038], [0.206, 5.061, 21.959], [6.644, 5.264, 20.104], [5.622, 3.371, 20.101], [2.836, 1.495, 16.643], [0.526, 1.54, 24.059], [7.217, 1.542, 25.591], [0.509, 8.192, 21.987], [0.314, 3.429, 20.044], [6.583, 1.517, 20.187], [4.116, 3.399, 21.459], [1.962, 8.542, 25.591], [1.3, 8.294, 18.344], [6.885, 6.793, 23.781], [1.639, 10.291, 23.774], [6.388, 8.551, 19.674], [0.089, 6.82, 20.016], [2.94, 5.14, 21.77], [9.655, 5.046, 25.536], [8.246, 3.314, 17.718], [9.656, 8.542, 25.532], [8.362, 6.792, 25.164], [4.356, 3.299, 23.586], [9.609, 6.794, 23.575], [7.214, 5.043, 25.594], [3.107, 3.289, 25.17], [8.362, 10.292, 25.161], [5.774, 1.543, 24.069], [9.612, 10.294, 23.575], [3.109, 10.29, 25.167], [5.23, 6.772, 19.774], [9.369, 3.173, 21.399], [2.97, 1.622, 21.564], [4.135, 6.845, 21.5], [3.108, 6.789, 25.17], [5.774, 8.544, 24.069], [4.016, 10.332, 21.478], [3.923, 10.341, 16.175], [8.238, 4.867, 21.368], [1.486, 5.124, 20.334], [2.916, 1.387, 18.477], [7.664, 9.106, 15.989], [1.027, 7.279, 16.888], [4.61, 2.484, 16.309], [9.737, 7.732, 16.456], [0.945, 4.531, 16.84], [5.233, 10.382, 19.88], [1.859, 3.389, 16.505], [0.116, 1.338, 21.746], [2.929, 8.555, 21.764], [2.76, 3.55, 19.899], [1.434, 8.445, 20.421], [0.817, 5.615, 15.743], [7.39, 4.951, 18.326], [5.582, 8.746, 17.73], [1.534, 5.542, 17.953], [8.049, 8.185, 18.305], [8.649, 8.729, 17.055], [10.256, 0.816, 17.2], [5.288, 8.387, 14.869], [2.11, 7.986, 15.816], [6.32, 0.77, 15.665], [7.586, 7.088, 20.485], [9.109, 10.311, 21.474], [2.192, 10.116, 20.166], [7.73, 10.204, 20.147], [6.068, 2.082, 16.462], [10.07, 4.122, 17.31], [9.175, 1.683, 16.632], [5.548, 9.513, 16.104]]}, "structure_after_r2SCAN": {"cell_angstrom": [10.5, 10.5, 31.0], "elements": "O Si O O Si Si O O O O O Si O Si O Si O O Si O O O O Si Si O Si O Si O Si O O O Si Si O O Si O O O Si O Si O Si Si Si O O O Si Si O O O Si O O O O O O O Si O O O O O O O O O Hf Hf O O O O O O O O Hf O O O O O O O Hf O O O O O O Hf Hf O O O O Hf O Hf Hf O O O Hf Hf O O O O Hf O O O Hf O Hf O O O Hf Hf Hf O Hf O Hf O Hf Hf Hf Hf O O Hf O O W O O P O O O O O W O O O O O P P O O O O W O O P O O W", "tags": "100000110010011000101101101111001010101110010001001100001110001000001010212211122222122112221212211112211111122111121221112122222222221111221111111111111111111111111111111111", "positions_angstrom": [[8.421, 9.437, 9.827], [5.124, 1.172, 6.428], [5.323, 3.706, 8.766], [8.865, 1.651, 6.131], [7.66, 2.62, 6.65], [10.136, 1.412, 7.101], [7.785, 1.295, 12.526], [3.72, 0.431, 10.589], [8.237, 4.099, 6.397], [4.528, 6.225, 8.772], [0.319, 8.453, 12.473], [8.641, 9.618, 8.258], [7.549, 8.554, 5.406], [3.55, 0.943, 12.112], [3.059, 2.475, 12.129], [0.167, 6.698, 8.792], [8.772, 8.165, 7.556], [3.753, 8.69, 9.233], [2.839, 9.983, 9.618], [9.89, 0.076, 7.979], [9.901, 4.271, 10.375], [5.048, 0.978, 12.732], [0.75, 8.021, 7.996], [9.811, 7.353, 11.79], [1.006, 9.884, 12.064], [2.434, 0.303, 8.292], [7.327, 8.668, 10.753], [8.251, 7.812, 11.769], [2.327, 3.485, 11.104], [3.31, 4.32, 10.155], [5.025, 7.752, 8.816], [9.002, 6.321, 5.587], [6.199, 1.78, 10.485], [10.246, 2.674, 8.13], [9.291, 1.652, 12.063], [6.013, 2.256, 8.963], [10.395, 0.512, 12.419], [3.163, 4.462, 7.368], [10.308, 2.829, 9.723], [1.427, 4.475, 12.011], [6.473, 9.779, 11.52], [3.552, 1.296, 6.048], [1.809, 5.321, 7.066], [2.409, 10.447, 12.851], [9.44, 5.14, 6.616], [1.423, 5.681, 8.619], [2.34, 0.419, 6.682], [10.306, 4.461, 11.966], [8.935, 7.883, 5.947], [7.305, 10.165, 7.533], [1.495, 9.693, 10.515], [9.703, 3.114, 12.68], [4.047, 4.688, 8.76], [1.264, 8.144, 6.447], [5.156, 1.198, 8.066], [0.493, 4.634, 6.346], [6.263, 7.831, 9.871], [6.395, 0.857, 11.818], [9.339, 1.75, 10.439], [9.471, 5.82, 8.093], [0.996, 1.225, 6.276], [10.416, 8.448, 5.543], [9.822, 5.899, 12.526], [2.024, 6.709, 6.2], [6.22, 2.295, 5.938], [6.49, 9.203, 6.485], [7.465, 2.416, 8.254], [5.609, 8.139, 7.34], [10.319, 7.139, 10.272], [2.268, 9.375, 6.159], [1.349, 2.564, 10.179], [5.518, 10.246, 5.75], [4.214, 3.76, 24.727], [10.079, 8.4, 19.408], [6.699, 9.008, 22.96], [8.174, 2.009, 24.346], [9.086, 5.449, 20.694], [2.39, 5.685, 19.23], [6.316, 0.512, 17.166], [1.449, 2.006, 22.961], [4.216, 7.258, 24.724], [6.696, 2.01, 22.964], [9.421, 2.017, 22.759], [4.217, 0.258, 24.724], [0.721, -0.68, 15.441], [5.584, 3.76, 23.254], [4.174, 9.011, 22.767], [7.93, 0.191, 20.979], [8.084, 1.407, 18.833], [1.449, 5.505, 22.963], [1.774, 0.254, 24.774], [9.469, 0.261, 24.713], [9.32, 8.682, 16.655], [0.335, 3.756, 23.246], [-0.05, 0.022, 17.735], [7.028, 7.26, 24.775], [1.774, 3.753, 24.776], [8.373, 7.453, 21.258], [5.283, 7.284, 20.958], [5.261, 0.223, 21.106], [1.464, 0.502, 19.109], [0.338, 7.255, 23.243], [4.17, 5.511, 22.768], [5.277, 3.877, 21.117], [6.771, 1.922, 15.267], [0.024, 3.782, 21.135], [6.471, 3.978, 19.297], [5.446, 2.083, 19.303], [2.596, 0.206, 15.716], [0.339, 0.255, 23.243], [7.029, 0.258, 24.774], [0.336, 6.908, 21.168], [0.142, 2.141, 19.232], [6.406, 0.232, 19.387], [3.925, 2.111, 20.635], [1.774, 7.257, 24.774], [1.116, 7.031, 17.536], [6.698, 5.508, 22.964], [1.451, 9.006, 22.958], [6.196, 7.262, 18.859], [-0.086, 5.536, 19.193], [2.753, 3.856, 20.944], [9.467, 3.761, 24.72], [8.048, 2.05, 16.914], [9.469, 7.257, 24.715], [8.175, 5.507, 24.347], [4.169, 2.014, 22.769], [9.422, 5.51, 22.758], [7.027, 3.758, 24.777], [2.92, 2.005, 24.353], [8.175, 9.007, 24.344], [5.586, 0.258, 23.252], [9.425, 9.009, 22.758], [2.921, 9.005, 24.35], [5.057, 5.486, 18.959], [9.194, 1.89, 20.582], [2.778, 0.337, 20.717], [3.958, 5.556, 20.684], [2.921, 5.505, 24.353], [5.587, 7.259, 23.252], [3.832, 9.051, 20.664], [3.712, 9.044, 15.371], [8.062, 3.586, 20.554], [1.304, 3.84, 19.504], [2.632, 0.1, 17.559], [7.439, 7.822, 15.164], [0.812, 6.026, 16.082], [4.385, 1.198, 15.57], [9.523, 6.493, 15.668], [0.734, 3.281, 16.046], [5.05, 9.101, 19.069], [1.612, 2.131, 15.664], [-0.078, 0.049, 20.917], [2.743, 7.266, 20.963], [2.592, 2.265, 19.063], [1.269, 7.16, 19.613], [0.603, 4.379, 14.956], [7.194, 3.682, 17.508], [5.37, 7.446, 16.91], [1.346, 4.276, 17.15], [7.834, 6.935, 17.496], [8.424, 7.478, 16.241], [10.027, -0.43, 16.36], [5.067, 7.105, 14.043], [1.862, 6.749, 14.989], [6.095, -0.504, 14.886], [7.41, 5.805, 19.672], [8.932, 9.029, 20.645], [2.024, 8.83, 19.346], [7.553, 8.929, 19.331], [5.844, 0.802, 15.698], [9.855, 2.902, 16.532], [8.976, 0.459, 15.763], [5.339, 8.22, 15.289]]}, "run_times": ["melt and quench of 2 cells with the learned potential PET-MAD, 64 runs (174 atoms): 2,220 to 6,675 s each on 4 vCPUs (AMD EPYC, Intel Xeon).", "r²SCAN relaxation, 128 runs (174 atoms): 137 to 687 s each on 16 vCPUs (AMD EPYC, Intel Xeon).", "HSE06 single point, 4 runs (174 atoms): 412 to 804 s each on 16 vCPUs (AMD EPYC, Intel Xeon)."]}